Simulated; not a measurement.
{"title": "Next cycle's ligand exchange, on α-cristobalite SiO₂(101) with 4.9 single silanols per nm²: first YCp₃ binds at O–H and loses Cp as CpH; then H₂O replaces the grafted group's Cp with OH, releasing CpH (twice); and in this step Ti(OMe)₄ monomer binds at the grafted group's O–H and loses OMe as MeOH", "sort": "next cycle's ligand exchange", "process": "Steps of this sort occur in a precursor's half-cycle of atomic layer deposition. These molecules and this surface are one of many combinations that were calculated for comparison, and need not be a working process.", "equation": "Y–O–H* + Ti(OMe)₄ → Y–O–Ti(OMe)₃* + MeOH", "notation": "A star marks what is bound to the surface. The atoms before a grafted atom count the surface's hydrogens that its ligands have taken, and it may be bonded to more. Cp is cyclopentadienyl and OMe is methoxo. Ti(OMe)₄ arrives as a monomer. Such compounds can form dimers or chains, and the energies leave out what it takes to part those.", "surface": "α-cristobalite SiO₂(101) with 4.9 single silanols per nm², carrying the product of O–H* + YCp₃ → O–Y(C₅H₅)₂* + CpH, and then of O–Y(C₅H₅)₂* + H₂O → O–Y(C₅H₅)(OH)* + CpH, and then of O–Y(C₅H₅)(OH)* + H₂O → O–Y(OH)₂* + CpH. As first prepared, its Y atom was bonded to three O and one OH of the face's own", "molecules": ["YCp₃, tris(cyclopentadienyl)yttrium", "H₂O, water", "Ti(OMe)₄, tetramethoxotitanium", "MeOH, methanol"], "series": [{"series": "on α-cristobalite SiO₂(101) with 4.9 single silanols per nm²: first YCp₃ binds at O–H and loses Cp as CpH; then H₂O replaces the grafted group's Cp with OH, releasing CpH (twice); and in this step TiL₄ binds at the grafted group's O–H and loses L as HL", "what_changes": "the ligand L", "here": "OMe (monomer)"}, {"series": "on α-cristobalite SiO₂(101) with 4.9 single silanols per nm², at a grafted M–OH: Ti(OMe)₄ monomer binds at O–H and loses OMe as MeOH", "what_changes": "the hydroxide or amide that is grafted beneath", "here": "Y(OH)₂"}], "method": {"slab": "The slab was cut from the bulk crystal, with two sheets of tetrahedra. Its lowest layers are held at the bulk's places, and their cut bonds are capped with H. Its top was annealed with the learned potential PET-MAD-S 1.6, and r²SCAN+rVV10 then chose among several forms. The cell has r²SCAN+rVV10's own lattice constants. For this record DFT relaxed all but the 40 held atoms of the slab's 116 (YSi₃₂H₁₇O₆₆), in a periodic cell of 12.86 by 12.86 Å at 99° (1.63 nm²) that is 27.5 Å high. Any DFT that went into making the slab beforehand, as for its lattice constants, was done in our DFT code, another plane-wave PAW code.", "dft": "Plane-wave PAW DFT in VASP 6.6.1, with a cutoff of 500 eV, the Γ point alone, Gaussian smearing of 0.01 eV and a dipole correction. Each gas is one molecule in a box, at the same cutoff. The PAW datasets are VASP's C_GW_new, H_GW, O_GW_new, Si, Ti_sv_GW and Y_sv, whose projectors are applied in real space on slabs. Structures were converged on r²SCAN+rVV10's own forces, to 0.03 eV/Å unless a doubt says otherwise, by our optimiser, in which a learned potential only chooses the next point. Each energy is then a single point from a fresh start, with its total moment held at a whole number. Where a closed shell on a slab had orbitals that polarise easily, or a narrow gap, a start with opposed moments was tried too, and a triplet if that won, if the gap was narrow or, in r²SCAN+rVV10, if one atom had filled and empty levels close together. A molecule with a small gap was tried at other total moments. Other methods began from r²SCAN+rVV10's moments, and on a slab kept an open shell's total. The lowest state is given, and that search can miss a lower one. The values in HSE06-D3(BJ), rev-vdW-DF2 and RPBE are such single points on r²SCAN+rVV10's structures, and not those methods' own minima or saddles. RPBE has no dispersion term, so can put a state that dispersion binds, as it does a large adsorbed molecule, far too high. Short launches in RPBE start each run, seed its spins, and print the charges of r²SCAN+rVV10's orbitals, which they then hold still. Their energies and forces, of which VASP can warn, aren't used.", "search": "Paths were searched with the potential PET-MAD (PET-MAD-S 1.6, learned from r²SCAN without spin), with D3(BJ) added. From 2 choices of reacting atoms it relaxed 224 poses with the bonds half made, tried to climb from 32 of them to saddles, and drove the bonds from 20 other starts, and found 48 paths, repeats included. A second learned potential made 189 further searches for saddles and relaxed 200 poses of the adsorbed gas. The path that is given began as the second potential's proposal. 8 of the lowest paths were then tried in DFT. The record gives one that runs downhill from the gas if there is one, and otherwise the lowest, preferring those without side reactions. Each saddle has a negative curvature in DFT, and was followed down on both sides. A lower path, or another reaction altogether, may exist. Any barrier between the gas and the path's start wasn't searched for in DFT.", "zero_point_terms": "They are harmonic, from the vibrations of 12 atoms at and around the reacting bonds, with all the others held. Each is for r²SCAN+rVV10's own states, and needn't suit a method whose value is between others. None is given for a value whose free molecule isn't wholly among those atoms. DFT's are from central differences of 0.03 Å, which soften the turning of an X–H, so that a free H₂'s or HF's reads up to about 200i cm⁻¹. "}, "known_errors": ["This sort of step missed our check against measurements. Against 4 measured apparent activation energies, of silanes with silica's OH and of water with Al–CH₃, with zero-point terms added, r²SCAN+rVV10 was off by 0.27 eV on average (31% of their mean size), and too low in 2. On the same structures the error was 0.26 eV (30%) in HSE06-D3(BJ), 0.28 eV (33%) in rev-vdW-DF2, 0.48 eV (56%) in RPBE. Of 5 differences over 0.3 eV between those cases, r²SCAN+rVV10 had the right sign in 3, and was off by 0.45 eV (55%) on average. One reference was measured in supercritical CO₂, and one is our slope through two measured rates. No barrier of a metal precursor, or on a nitride, was checked. As a rough test of energies, one molecule's ligand exchanges in r²SCAN+rVV10 released this share of a whole cycle's measured heat, which includes the film's condensation: 72% for Al₂O₃. These checks, and any counts of repeated searches, are from calculations in our DFT code, another code. On our DFT code's structures for 81 cases, VASP's barriers and energies differed from that code's by a mean 0.016 eV in r²SCAN+rVV10 (1.4% of their mean size), by 0.009 eV or less in HSE06-D3(BJ) and RPBE (under 1%), and by 0.031 eV in rev-vdW-DF2 (3%). In the 38 quickest of 64 cases that were repeated whole, r²SCAN+rVV10's values differed by a median 0.013 eV (1%). But three of those searches ended with another path or site, and had values up to fourfold, or 1.5 eV, apart.", "In 97 random steps of this kind, searched with one potential, a second search with twice the tries found a path more than 0.1 eV lower, or one with no barrier, in 16, where barriers averaged 0.9 eV. Three slower ones hadn't ended, and neither search can find a mechanism that wasn't among its routes.", "In our DFT code, a finer k-mesh moved barriers and reaction energies by under 0.01 eV on average (under 1%), and by 0.17 eV at most.", "Energies are electronic ones, extrapolated to no smearing, with no zero-point, thermal or entropy terms and no spin–orbit coupling. They hold for this slab and coverage, and the slab's size wasn't varied for this case."], "doubts": ["Some of these results are doubtful; see the notes after them."], "reacting_bonds": {"site_and_mechanism": "at an OH bonded to one Y, with that group's own hydrogen", "bonds_to_form": ["H116–O119", "Ti117–O114"], "bonds_to_break": ["O114–H116"], "bonds_free_to_break_or_stay": ["Ti117–O119"]}, "outcome": "One saddle was found on the path. The path's largest rise is from the adsorbed complex to the products apart.", "values": [{"quantity": "barrier", "definition": "The energy of the saddle less that of the adsorbed complex. The path itself starts 0.07 eV above the latter, and no barrier between those two was calculated.", "eV": {"r²SCAN+rVV10": 0.91, "HSE06-D3(BJ)": 0.9, "rev-vdW-DF2": 0.81, "RPBE": 0.68}, "agreement": "The slab's 3 methods with dispersion span 0.10 eV, or 11% of r²SCAN+rVV10's value.", "zero_point_term_to_add_eV": {"r²SCAN+rVV10": -0.09}}, {"quantity": "saddle's energy from the gas", "definition": "The energy of the saddle less that of the reactants apart. It's negative where the saddle lies below the gas's level.", "eV": {"r²SCAN+rVV10": -1.49, "HSE06-D3(BJ)": -1.32, "rev-vdW-DF2": -1.3, "RPBE": 0.21}, "agreement": "The slab's 3 methods with dispersion agree on the sign, and span 0.19 eV, or 13% of r²SCAN+rVV10's value. RPBE, without dispersion, has the opposite sign to r²SCAN+rVV10."}, {"quantity": "reverse barrier", "definition": "The energy of the saddle less that of the path's end.", "eV": {"r²SCAN+rVV10": 0.2, "HSE06-D3(BJ)": 0.23, "rev-vdW-DF2": 0.16, "RPBE": 0.38}, "agreement": "The slab's 3 methods with dispersion span 0.07 eV, or 35% of r²SCAN+rVV10's value.", "zero_point_term_to_add_eV": {"r²SCAN+rVV10": -0.11}}, {"quantity": "largest rise", "definition": "Each method's own largest rise from one state to a later one, between the reactants and the products, among the states that it calculated. In r²SCAN+rVV10 it's from the adsorbed complex to the products apart.", "eV": {"r²SCAN+rVV10": 1.32, "HSE06-D3(BJ)": 1.14, "rev-vdW-DF2": 1.15, "RPBE": 0.68}, "agreement": "The slab's 3 methods with dispersion span 0.18 eV, or 14% of r²SCAN+rVV10's value.", "zero_point_term_to_add_eV": {"r²SCAN+rVV10": -0.04}}, {"quantity": "adsorption energy", "definition": "The energy of the adsorbed complex less that of the reactants apart. It's negative where the gas binds, before it reacts. Only places near the reacting sites were searched.", "eV": {"r²SCAN+rVV10": -2.4, "HSE06-D3(BJ)": -2.22, "rev-vdW-DF2": -2.11, "RPBE": -0.47}, "agreement": "The slab's 3 methods with dispersion agree on the sign, and span 0.29 eV, or 12% of r²SCAN+rVV10's value. RPBE, without dispersion, has the same sign as r²SCAN+rVV10."}, {"quantity": "reaction energy", "definition": "The energy of the products apart less that of the reactants apart. It's negative where the step releases energy. The surface after was relaxed from this path's end, and may not be in its lowest form.", "eV": {"r²SCAN+rVV10": -1.08, "HSE06-D3(BJ)": -1.08, "rev-vdW-DF2": -0.96, "RPBE": -0.19}, "agreement": "The slab's 3 methods with dispersion agree on the sign, and span 0.12 eV, or 11% of r²SCAN+rVV10's value. RPBE, without dispersion, has the same sign as r²SCAN+rVV10."}, {"quantity": "reaction energy to the lowest product found", "definition": "The same equation's energy, to the lowest product of a separate search over sites and conformers, which a learned potential proposed and DFT relaxed. No path to that product was calculated. This case's series take this value. Its route or site, before it relaxed: at an OH on Y, with the proton of a neighbour, an OH bonded to one Si and one Y, with the protons on and beside the graft free to move. In it O104 is bonded to Si81, Ti117 and Y110; O111 is bonded to H112, H113 and Y110; H112 is bonded to O111; H113 is bonded to O111; O114 is bonded to H116, Ti117 and Y110; H116 is bonded to O114; Ti117 is bonded to O129, O134, O119, O114 and O104. It's the lower of the two in r²SCAN+rVV10, but in RPBE the product of the plain reaction energy lies lower.", "eV": {"r²SCAN+rVV10": -1.38, "HSE06-D3(BJ)": -1.34, "rev-vdW-DF2": -1.16, "RPBE": -0.07}, "agreement": "The slab's 3 methods with dispersion agree on the sign, and span 0.22 eV, or 16% of r²SCAN+rVV10's value. RPBE, without dispersion, has the same sign as r²SCAN+rVV10."}, {"quantity": "reaction energy before anything leaves", "definition": "The energy of the path's end less that of the reactants apart.", "eV": {"r²SCAN+rVV10": -1.69, "HSE06-D3(BJ)": -1.55, "rev-vdW-DF2": -1.46, "RPBE": -0.17}, "agreement": "The slab's 3 methods with dispersion agree on the sign, and span 0.23 eV, or 14% of r²SCAN+rVV10's value. RPBE, without dispersion, has the same sign as r²SCAN+rVV10."}, {"quantity": "desorption energy of what leaves", "definition": "The energy of the products apart less that of the path's end. It includes the surface's relaxation afterwards, and no barrier to it was searched for.", "eV": {"r²SCAN+rVV10": 0.61, "HSE06-D3(BJ)": 0.47, "rev-vdW-DF2": 0.5, "RPBE": -0.02}, "agreement": "The slab's 3 methods with dispersion agree on the sign, and span 0.14 eV, or 23% of r²SCAN+rVV10's value.", "zero_point_term_to_add_eV": {"r²SCAN+rVV10": -0.06}}], "rate_constants": {"about": "log₁₀ of rates in s⁻¹ over one saddle at one site, by harmonic transition-state theory. Each takes its method's energies, and r²SCAN+rVV10's quantum vibrations of the atoms that the zero-point terms cover, with those under 50 cm⁻¹ raised to that. The spread is that of the methods with dispersion. It isn't the whole error, since tunnelling, other paths, anharmonic motion and the other atoms' entropy are left out. None is given where a barrier is too low for the theory, or from a molecule that the method binds by under 3kT. They haven't been checked against measurements, and aren't rates of growth or etching.", "tables": [{"of": "From the adsorbed complex over the saddle. The molecule can desorb instead, so this doesn't rank gases by how readily they react. The products lie above this saddle, so the whole step can be far slower.", "rates": [{"celsius": 100, "log10_per_second": {"r²SCAN+rVV10": 1.4, "HSE06-D3(BJ)": 1.5, "rev-vdW-DF2": 2.8, "RPBE": 4.6}, "spread_in_decades": 1.4}, {"celsius": 200, "log10_per_second": {"r²SCAN+rVV10": 3.8, "HSE06-D3(BJ)": 3.9, "rev-vdW-DF2": 4.9, "RPBE": 6.3}, "spread_in_decades": 1.1}, {"celsius": 300, "log10_per_second": {"r²SCAN+rVV10": 5.3, "HSE06-D3(BJ)": 5.4, "rev-vdW-DF2": 6.2, "RPBE": 7.4}, "spread_in_decades": 0.9}, {"celsius": 400, "log10_per_second": {"r²SCAN+rVV10": 6.4, "HSE06-D3(BJ)": 6.5, "rev-vdW-DF2": 7.2, "RPBE": 8.2}, "spread_in_decades": 0.8}]}, {"of": "Backwards from the path's end over the saddle. The molecule can desorb instead, so this doesn't rank gases by how readily they react.", "rates": [{"celsius": 100, "log10_per_second": {"r²SCAN+rVV10": 11.0, "HSE06-D3(BJ)": 10.5, "rev-vdW-DF2": 11.5, "RPBE": null}, "spread_in_decades": 1.0}, {"celsius": 200, "log10_per_second": {"r²SCAN+rVV10": 11.3, "HSE06-D3(BJ)": 10.9, "rev-vdW-DF2": 11.6, "RPBE": null}, "spread_in_decades": 0.7}, {"celsius": 300, "log10_per_second": {"r²SCAN+rVV10": 11.4, "HSE06-D3(BJ)": 11.1, "rev-vdW-DF2": 11.7, "RPBE": null}, "spread_in_decades": 0.6}, {"celsius": 400, "log10_per_second": {"r²SCAN+rVV10": 11.5, "HSE06-D3(BJ)": 11.3, "rev-vdW-DF2": 11.8, "RPBE": null}, "spread_in_decades": 0.5}]}]}, "notes": ["The search met a form of the surface 0.03 eV below the one that it began from, and energies count from the lower. A state that doesn't share that form may be too high by about as much.", "In the search for the lowest product the protons around the graft could move. So its bridging O usually keeps an H, with a neighbouring group having lost one instead, and the graft can gain a further bond to the surface. The equation shows neither.", "HSE06-D3(BJ)'s exact exchange is on VASP's coarser grid (PRECFOCK = Fast). "], "states": {"about": "All of these are r²SCAN+rVV10's, unless a key names another method. An atom's number is its place in the cell, and a bonded neighbour is any atom within about 1.3 times the sum of the covalent radii, which at a saddle can be a mere contact. Energies count from the surface before the step, with any arriving gas far away. An imaginary wavenumber is from DFT's curvature along a direction that the optimiser's model gave, so its size is roughly a lower limit. Stiff vibrations are the harmonic ones above 1300 cm⁻¹, of the atoms around the reacting bonds alone. A slab's gap and edges are those of the whole thin slab at its k-points, surface states and underside included, so they aren't the material's own. Where a molecule has no bound empty level, its LUMO is a state of its box. The dipole is the whole cell's, and is positive where its positive end is on top. Bader's charges are from VASP's smooth valence density, in basins that critic2 found, and in tests lay up to 0.23 e from those of our DFT code (about 6% of Si's, and 10% of H's). ", "in_order": [{"state": "the surface before the step", "is": "a minimum", "lengths_Å": {"O114–H116": 0.95}, "stiff_vibrations_per_cm": [3928], "bonded_neighbours_Å": {"O114": "H116 0.95, Y110 2.05", "H116": "O114 0.95"}, "bader_charges_e": {"O114": -1.4, "H116": 0.64}, "gap_eV": {"r²SCAN+rVV10": 5.53, "HSE06-D3(BJ)": 6.47}, "band_edges_from_the_vacuum_eV": {"r²SCAN+rVV10": {"highest_filled": -6.77, "lowest_empty": -1.23}, "HSE06-D3(BJ)": {"highest_filled": -7.66, "lowest_empty": -1.19}}, "dipole_e_Å": 0.36}, {"state": "the arriving gas", "is": "a molecule of TiC₄H₁₂O₄", "lengths_Å": {"Ti117–O119": 1.8}, "stiff_vibrations_per_cm": [1464, 1478, 1483, 2979, 3046, 3051], "bonded_neighbours_Å": {"Ti117": "O129 1.80, O134 1.80, O119 1.80, O124 1.80", "O119": "C118 1.40, Ti117 1.80"}, "bader_charges_e": {"Ti117": 2.24, "O119": -1.16}, "homo_lumo_gap_eV": {"r²SCAN+rVV10": 4.83, "HSE06-D3(BJ)": 6.11}}, {"state": "the adsorbed complex", "is": "a minimum off the path, the lowest that was found with the gas whole, which may lie at another site", "energy_eV": -2.4, "lengths_Å": {"Ti117–O119": 1.79, "O124–Y110": 2.22, "Ti117–O114": 1.96}, "stiff_vibrations_per_cm": [1457, 1468, 1482, 2981, 3046, 3066, 3789], "bonded_neighbours_Å": {"Y110": "O105 2.19, O98 2.20, O124 2.22, O114 2.32, O111 2.43, O104 2.50, O78 2.57", "O114": "H116 0.96, Ti117 1.96, Y110 2.32", "Ti117": "O119 1.79, O134 1.82, O129 1.91, O114 1.96, O124 2.04", "O119": "C118 1.39, Ti117 1.79", "O124": "C123 1.42, Ti117 2.04, Y110 2.22"}, "bader_charges_e": {"Y110": 2.3, "O114": -1.32, "Ti117": 2.28, "O119": -1.14, "O124": -1.24, "sum over the atoms from the gas": -0.02}, "gap_eV": {"r²SCAN+rVV10": 4.22, "HSE06-D3(BJ)": 5.55}, "dipole_e_Å": 0.29, "other_bonds_since_the_reactants": "Y110–O124 formed"}, {"state": "the path's start", "is": "a minimum", "energy_eV": -2.33, "lengths_Å": {"H116–O119": 2.4, "Ti117–O114": 2.05, "O114–H116": 0.96, "Ti117–O119": 1.93}, "other_bonds_since_the_reactants": "Y110–O129 formed"}, {"state": "the saddle", "is": "a saddle", "energy_eV": -1.49, "lengths_Å": {"H116–O119": 1.14, "Ti117–O114": 1.89, "O114–H116": 1.3, "Ti117–O119": 2.21}, "angles_deg": {"O114–H116–O119": 140, "Ti117–O119–H116": 70, "H116–O114–Ti117": 81, "O119–Ti117–O114": 67}, "imaginary_wavenumber_per_cm": 795, "stiff_vibrations_per_cm": [1463, 1484, 1492, 1861, 3003, 3076, 3095], "bonded_neighbours_Å": {"O114": "Ti117 1.89, Y110 2.25", "H116": "O119 1.14, Ti117 2.11", "Ti117": "O134 1.80, O124 1.81, O114 1.89, O129 1.92, O119 2.21, H116 2.11", "O119": "H116 1.14, C118 1.42, Ti117 2.21"}, "bader_charges_e": {"O114": -1.26, "H116": 0.64, "Ti117": 2.23, "O119": -1.25}, "gap_eV": {"r²SCAN+rVV10": 4.65, "HSE06-D3(BJ)": 5.94}, "dipole_e_Å": 0.43, "other_bonds_since_the_reactants": "Y110–O129 formed"}, {"state": "the path's end", "is": "a minimum", "energy_eV": -1.69, "lengths_Å": {"H116–O119": 0.97, "Ti117–O114": 1.78, "O114–H116": 2.29, "Ti117–O119": 2.24}, "stiff_vibrations_per_cm": [1325, 1456, 1485, 1490, 3019, 3095, 3132, 3742], "bonded_neighbours_Å": {"O114": "Ti117 1.78, Y110 2.23", "H116": "O119 0.97", "Ti117": "O114 1.78, O124 1.82, O134 1.83, O129 1.95, O119 2.24", "O119": "H116 0.97, C118 1.43, Ti117 2.24"}, "bader_charges_e": {"O114": -1.21, "H116": 0.67, "Ti117": 2.23, "O119": -1.22}, "gap_eV": {"r²SCAN+rVV10": 4.68, "HSE06-D3(BJ)": 6.0}, "dipole_e_Å": 0.67, "other_bonds_since_the_reactants": "Y110–O129 formed"}, {"state": "the surface after the step", "is": "a minimum", "lengths_Å": {"Ti117–O114": 1.74}, "bonded_neighbours_Å": {"O114": "Ti117 1.74, Y110 2.24", "Ti117": "O114 1.74, O124 1.80, O134 1.81, O129 1.92"}, "bader_charges_e": {"O114": -1.17, "Ti117": 2.19}, "gap_eV": {"r²SCAN+rVV10": 4.97, "HSE06-D3(BJ)": 6.22}, "band_edges_from_the_vacuum_eV": {"r²SCAN+rVV10": {"highest_filled": -6.74, "lowest_empty": -1.78}, "HSE06-D3(BJ)": {"highest_filled": -7.56, "lowest_empty": -1.34}}, "dipole_e_Å": 0.17, "other_bonds_since_the_reactants": "Y110–O129 formed"}, {"state": "the leaving gas", "is": "a molecule of CH₄O", "lengths_Å": {"H116–O119": 0.96}, "stiff_vibrations_per_cm": [1367, 1467, 1488, 1501, 2983, 3037, 3109, 3797], "bonded_neighbours_Å": {"H116": "O119 0.96", "O119": "H116 0.96, C118 1.42"}, "bader_charges_e": {"H116": 0.61, "O119": -1.17}, "homo_lumo_gap_eV": {"r²SCAN+rVV10": 6.38, "HSE06-D3(BJ)": 7.05}}]}, "structures": {"about": "Positions in Å of the reacting groups and the atoms that hold them, with the vacuum along +z. The slab is periodic in its plane, so two bonded atoms may be printed a cell apart. The minima and saddles are r²SCAN+rVV10's.", "the path's start": "Y110 2.50 12.91 14.84; O114 3.46 12.15 16.76; H116 3.69 11.22 16.87; Ti117 5.15 13.29 16.95; C118 7.36 11.45 16.08; O119 5.97 11.68 16.27; H120 7.93 11.81 16.94; H121 7.53 10.38 15.97; H122 7.72 11.96 15.18; C123 7.64 14.87 15.89; O124 6.61 14.29 16.63; H125 8.58 14.33 16.06; H126 7.78 15.91 16.19; H127 7.42 14.84 14.82; C128 4.23 15.78 15.61; O129 4.00 14.38 15.82; H130 3.32 16.23 15.22; H131 5.04 15.93 14.90; H132 4.50 16.27 16.56; C133 5.87 14.15 19.69; O134 5.06 13.50 18.74; H135 5.23 14.70 20.39; H136 6.55 14.86 19.20; H137 6.46 13.42 20.25", "the saddle": "Y110 2.42 12.88 14.86; O114 3.31 11.94 16.70; H116 4.14 10.94 16.61; Ti117 4.94 12.88 16.88; C118 5.93 9.71 17.14; O119 5.24 10.74 16.43; H120 5.71 9.76 18.21; H121 5.64 8.73 16.75; H122 7.01 9.84 16.99; C123 7.75 12.56 15.64; O124 6.65 13.07 16.35; H125 8.50 12.17 16.34; H126 8.22 13.35 15.05; H127 7.45 11.75 14.96; C128 4.77 15.42 15.39; O129 4.12 14.21 15.76; H130 4.08 16.02 14.79; H131 5.67 15.21 14.80; H132 5.06 15.99 16.27; C133 5.99 14.05 19.37; O134 5.00 13.43 18.59; H135 5.68 15.07 19.63; H136 6.95 14.11 18.83; H137 6.14 13.49 20.30", "the path's end": "Y110 2.42 12.88 14.87; O114 3.25 12.06 16.77; H116 4.19 10.89 18.49; Ti117 4.78 12.94 17.01; C118 5.83 11.26 19.57; O119 5.10 11.17 18.35; H120 5.34 11.95 20.27; H121 5.94 10.27 20.02; H122 6.81 11.66 19.31; C123 7.34 11.66 15.91; O124 6.49 12.61 16.48; H125 8.35 11.76 16.32; H126 7.40 11.80 14.82; H127 6.98 10.64 16.11; C128 4.95 15.31 15.27; O129 4.23 14.12 15.55; H130 4.41 15.89 14.53; H131 5.95 15.07 14.89; H132 5.06 15.91 16.18; C133 5.81 14.86 18.98; O134 4.78 14.07 18.45; H135 5.48 15.90 19.05; H136 6.72 14.82 18.37; H137 6.06 14.51 20.00"}, "notes_on_the_results": {"doubts": ["On the prepared surface one OH had gained or lost an atom, which the equations don't show."]}, "run_times": ["search for the lowest product with the learned potential PET-MAD and D3(BJ), 4 runs (127 to 143 atoms): 456 to 1,153 s each on 16 vCPUs (AMD EPYC).", "first guesses at the step's saddles with the learned potential PET-MAD and D3(BJ), 4 runs (127 to 143 atoms): 355 to 660 s each on 16 vCPUs (AMD EPYC, Intel Xeon).", "relaxations with a learned potential, and not DFT, 5 runs (116 to 137 atoms): 39 to 97 s each on one shared H100.", "checks of the proposed structures with the learned potential PET-MAD and D3(BJ), 5 runs (127 to 143 atoms): 74 to 600 s each on 8 vCPUs (AMD EPYC, Intel Xeon).", "r²SCAN+rVV10 relaxation in VASP, with the learned potential PET-MAD choosing the steps (112 atoms): 765 s on 16 vCPUs (AMD EPYC).", "r²SCAN+rVV10 single point in VASP, after a rough start in RPBE, 28 runs (112 to 137 atoms): 283 to 1,358 s each on 32 vCPUs (AMD EPYC, Intel Xeon).", "r²SCAN+rVV10 relaxation of a molecule in VASP, with the learned potential PET-MAD choosing the steps, 7 runs (3 to 31 atoms): 92 to 6,990 s each on 8 vCPUs (AMD EPYC, Intel Xeon).", "r²SCAN+rVV10 single point of a molecule in VASP, after a rough start in RPBE, 5 runs (3 to 31 atoms): 80 to 793 s each on 8 vCPUs (AMD EPYC, Intel Xeon).", "r²SCAN+rVV10 relaxation in VASP, with the learned potential PET-MAD choosing the steps, 24 runs (116 to 137 atoms): 263 to 1,741 s each on 32 vCPUs (AMD EPYC, Intel Xeon).", "search for the step's paths with the learned potential PET-MAD and D3(BJ) (137 atoms): 5,976 s on 16 vCPUs (AMD EPYC).", "searches for saddles and their ends with a learned potential, and not DFT, 3 runs (137 atoms): 51 to 245 s each on one shared H100.", "turning groups about their bonds, with no energies: 4 s on 4 vCPUs (AMD EPYC).", "r²SCAN+rVV10 search for saddles and their ends in VASP, with the learned potential PET-MAD choosing the steps (137 atoms): 10,990 s on 32 vCPUs (AMD EPYC).", "relaxations with the learned potential PET-MAD and D3(BJ), 2 runs (131 atoms): 74 to 210 s each on 16 vCPUs (Intel Xeon).", "rev-vdW-DF2 single point in VASP, after a rough start in RPBE, 6 runs (116 to 137 atoms): 250 to 1,012 s each on 16 vCPUs (AMD EPYC, Intel Xeon).", "RPBE single point in VASP, after a rough start in RPBE, 6 runs (116 to 137 atoms): 178 to 749 s each on 16 vCPUs (AMD EPYC).", "HSE06-D3(BJ) single point in VASP, after a rough start in RPBE, 6 runs (116 to 137 atoms): 346 to 9,417 s each on 32 vCPUs (AMD EPYC, Intel Xeon).", "rev-vdW-DF2 single point of a molecule in VASP, after a rough start in RPBE, 2 runs (6 to 21 atoms): 38 to 176 s each on 8 vCPUs (AMD EPYC).", "RPBE single point of a molecule in VASP, after a rough start in RPBE, 2 runs (6 to 21 atoms): 22 to 66 s each on 8 vCPUs (AMD EPYC).", "HSE06-D3(BJ) single point of a molecule in VASP, after a rough start in RPBE, 2 runs (6 to 21 atoms): 37 to 141 s each on 8 vCPUs (AMD EPYC, Intel Xeon).", "r²SCAN+rVV10 force constants by finite differences in VASP, 5 runs (116 to 137 atoms): 1,545 to 13,960 s each on 32 vCPUs (AMD EPYC, Intel Xeon).", "r²SCAN+rVV10 force constants by finite differences in VASP, 2 runs (6 to 21 atoms): 899 to 7,071 s each on 8 vCPUs (AMD EPYC)."]}